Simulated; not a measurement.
{"formula": "Li2GeO3", "space_group": "Cmc2_1", "property": "relaxed structure and ground state", "method": {"name": "r²SCAN+D4", "program": "dft", "in_general": "The crystal is relaxed with density functional theory in a plane-wave PAW code, using r²SCAN+D4, with spin. That is r²SCAN, a meta-GGA functional, with the D4 correction for dispersion forces. DFT starts from a learned potential's guess (PET-MAD or PET-OMat) where that lies near the starting structure, and from the starting structure too where the guess goes far. A few collinear magnetic orders are tried wherever a moment survives, and the relaxation keeps the starting symmetry unless such an order lowers it. All this is at 0 K, for perfectly ordered crystals, without zero-point energy, spin–orbit coupling or a Hubbard U. D4 adds an attraction between pairs of atoms, whose strength goes by their elements, their numbers of neighbours and their estimated charges, and a term for triples. For many elements the pairs' strength can change abruptly with the number of neighbours, which put steps of up to 40 meV per atom in the energies of their measured crystals as we scaled the cells. Such steps turned up with Be, Na, Mg, K, Ca, Cr, Mn, Fe, Co, Ni, Rb, Sr, Tc, Ru, Pd, In, Sn, Cs, Ba, Eu, Re, Os, Tl and Pb, though seldom with some of them. Smaller ones, of up to about 7 meV per atom, also turned up with some of the other elements, most often Mo and W."}, "values": {"volume_Å3_per_atom": 10.44, "density_g_per_cm3": 3.56, "formation_energy_eV_per_atom": -2.16, "band_gap_eV": 4.51, "least_direct_gap_eV": 4.6, "magnetic_order": "none"}, "structure": {"cell": {"a": 9.551, "b": 5.427, "c": 4.836}, "sites": [["Li", "8b", 0.1754, 0.1585, 0], ["Ge", "4a", 0, 0.3204, 0.4919], ["O", "4a", 0, 0.3645, 0.8638], ["O", "8b", 0.1536, 0.1808, 0.3973]], "relaxed_in": "r²SCAN+D4", "starting_structure": "a measured one from the Crystallography Open Database", "before_relaxation": {"space_group": "Cmc2_1", "cell": {"a": 9.634, "b": 5.481, "c": 4.843}, "sites": [["Li", "8b", 0.1758, 0.156, 0], ["Ge", "4a", 0, 0.3218, 0.4847], ["O", "4a", 0, 0.3685, 0.855], ["O", "8b", 0.1522, 0.1827, 0.3933]]}}, "measured": ["Measured at an unlisted temperature: a = 9.634 Å, b = 5.481 Å and c = 4.843 Å (Zeitschrift für Kristallographie 154, 77, 1981; COD 8103600). The relaxed volume is 2.0% smaller. In the measured cell, the relaxed fractional coordinates put every atom within 0.04 Å of its measured place."], "notes_on_the_results": {"notes": ["Relaxed Li₂GeO₃: space group Cmc2_1, 12 atoms in the primitive cell, 10.44 Å³ per atom, 3.56 g/cm³", "Neighbours: Li has 4 O (2 at 1.92, 1 at 1.94 and 1 at 2.12 Å) [LiO₄ tetrahedron, uneven bonds, angles 101 to 118°]. Ge has 4 O (2 at 1.71, 1 at 1.81 and 1 at 1.82 Å) [GeO₄ tetrahedron, angles 102 to 118°]. O1 has 2 Ge at 1.81 and 1.82 Å (118° apart) and 2 Li at 2.12 Å. O2 has 1 Ge at 1.71 Å and 3 Li (2 at 1.92 and 1 at 1.94 Å). The shortest Li–Li distance is 2.97 Å, Li–Ge 3.04 Å and Ge–Ge 3.11 Å.", "Formation energy: −2.160 eV per atom, from bcc Li (space group Im-3m), Ge (space group Fd-3m) and O₂ molecules.", "Magnetism: no moments survive from a start with parallel spins.", "Band gap (r²SCAN+D4): 4.51 eV, indirect, from a point near k = (0, 0, 0.48) to Γ. The least direct gap is 4.60 eV, at Γ. Here k is in the reciprocal axes of the conventional cell."]}, "run_times": {"this_calculation": ["r²SCAN+D4 single point, 2 runs (12 atoms): 19 s (300 k-points) and 63 s (96 k-points, spin-polarised) on 4 vCPUs (Intel Xeon).", "r²SCAN+D4 relaxation (12 atoms, 96 k-points, 4 steps): 54 s on 4 vCPUs (Intel Xeon).", "r²SCAN+D4 single point with band energies, 3 runs (12 atoms, 96 k-points): from 9 s (bands at 10 k-points) to 40 s (bands at 101 k-points) on 4 vCPUs (Intel Xeon), summing to 69 s.", "Together these used 14 vCPU-minutes."]}}